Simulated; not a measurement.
{"fragment": "SiHI2", "formula": "SiHI2", "covered_by": "N(CH3)2*, 5 in the cell, or 3.7 a nm²", "face": "C54-TiSi₂(111)", "about": "Part of a network of reactions for the thermal atomic layer deposition of TiSi2 on itself. The slab was cut from the crystal at rev-vdW-DF2's lattice (a = 4.805, b = 8.267, c = 8.541 Å), and is 6.9 Å thick, with its lowest 42% of atoms held and Si outermost. In rev-vdW-DF2 it had the lowest surface energy of 26 endings of 9 low-index faces that aren't polar, each in its smallest cell, at chemical potentials midway between those of the film's equilibria with its two neighbouring solids. In rev-vdW-DF2's tests of this slab with Cl, CO and an adatom, a finer k-mesh than the energies' moved an energy of adsorption by up to 0.01 eV (1.1%), a wider cell (where the site was the same) by 0.006 eV (0.5%), and more held layers by 0.04 eV (3.5%), where the percentages are of those energies' mean size. The film is taken to be this form of the crystal, though it may grow in another, or be amorphous.", "method": "Plane-wave PAW DFT in our DFT code. rev-vdW-DF2 made the structures and vibrations, from starts that learned potentials proposed, and r²SCAN+rVV10, optB88-vdW and RPBE are single points on those structures. optB88-vdW is close kin to rev-vdW-DF2, so their agreement shows little. RPBE has no dispersion, so it binds large fragments too weakly, to the slab and to each other. A star marks what is adsorbed. Energies are electronic, with no zero-point energy unless they say so. PET-MAD ran with D3 dispersion. The slab is Ti24Si48, with its lowest 30 atoms held, in a cell of 1.36 nm² by 25 Å, with a dipole correction. Its k-mesh is 2×2 shifted for structures and 3×3 for energies, which are extrapolated from a Gaussian smearing of 0.2 eV. Each energy had a search for lower electronic states. rev-vdW-DF2's also tested for a magnet, and the other methods have spin only where it found one. In a bond or a structure the slab's atoms are marked (s) and the layer's (l), and z is from the slab's highest atom under the layer alone. Atoms count as bonded within 1.22 times the sum of their covalent radii plus 0.1 Å, and hollows of different stacking aren't told apart. Wavenumbers are with the slab held still, so by the reduced mass the stretch of a bond to one of its atoms is too low, by up to about half where that atom is much the lighter. The layer is held still too, so the stretch of a heavy atom's bond to one of its light atoms can be several times too low. The layer's copies are spectators, and whatever the equation names is added to them. Every structure has that same count, which stay whole on the slab but are arranged anew, and its energy is taken against the layer alone, as its own search arranged it, which needn't be the lowest way. What is added can squeeze the spectators into the rest of a small cell, which can cost more than on a wide face at this coverage. Only a metal atom that is added, bare or in a complex, may bond to spectators, and not if one of its ligands is their like. Any other bond to one counts as another species, and so as another step. Whether such a layer would form, or last at a process's temperature, isn't tested here.", "the_layer_alone_in_rev-vdW-DF2": {"copies_by_their_bonds": {"N to 1 Si and 1 Ti": 3, "N to 1 Si": 2}}, "known_errors": ["Against 9 binding energies of H, O and small molecules on Ru, Rh and Ir, derived from measurements, the mean absolute error was 0.33 eV (29% of the mean size) in rev-vdW-DF2, 0.49 (43%) in r²SCAN+rVV10, 0.33 (29%) in optB88-vdW and 0.29 (25%) in RPBE. In rev-vdW-DF2, all of them were too strong. RPBE's error is mostly that of NH₃ and two alkanes, which it binds too weakly or not at all. In rev-vdW-DF2, 7 differences between them of over 0.2 eV (0.61 on average) were 25% off, and 100% had the right sign. So rev-vdW-DF2 missed our pass mark (0.2 eV and 25%, with differences under 50% off and 85% right in sign). Trends between faces are barely tested. No measured case had a halogen, a precursor or a large ligand, or was on Mo or a compound.", "That check is of clean faces. Among spectators only two values were checked, water's binding among O on Ru and CO's barrier to burning among O on Rh (with 0.44 of a layer, against the measured 0.5), and the mean absolute error was 0.18 eV (20% of the mean size) in rev-vdW-DF2, 0.33 (37%) in r²SCAN+rVV10, 0.18 (21%) in optB88-vdW and 0.27 (30%) in RPBE. These are too few for a pass.", "A lower arrangement may exist. A fragment that is no step's reactant has seldom had such a start.", "Of 161 random states and tops on covered faces, a search twice as long from another seed found one lower by over 0.1 eV for 29 (18%), by 1.12 eV at most, and only a higher one for 25. It found one for 1 of the 2 that had none.", "In 14 random cases with no spin in the narrower cells, VASP's r²SCAN+rVV10 gave the saddles' heights over their two ends within 0.008 eV of this program's on average (1.0% of their mean size), and 0.04 eV at worst."], "search": "The learned potential PET-MAD relaxed 68 starts, and then 32 changes to the lowest. Some were set aside, as it broke up (7 starts); one of the slab's atoms left its site (2 starts); it bonded to a spectator (1 start). Another learned potential relaxed the lowest again. DFT relaxed 5 of the proposed structures.", "reaction": "2 HI(g) + SiH4(g) → SiHI2* + 2.5 H2(g)", "its_energy_eV": {"covered": {"rev-vdW-DF2": -1.86, "r²SCAN+rVV10": -1.85, "optB88-vdW": -1.95, "RPBE": 0.01, "range": "1.96 eV, 138% of their mean size (0.10 eV without RPBE)", "signs": "too near zero to tell"}, "clean": {"rev-vdW-DF2": -2.48, "r²SCAN+rVV10": -2.45, "optB88-vdW": -2.49, "RPBE": -1.47}}, "rise_from_the_clean_face_eV": {"rev-vdW-DF2": 0.62, "r²SCAN+rVV10": 0.6, "optB88-vdW": 0.54, "RPBE": 1.48, "range": "0.94 eV, 116% of their mean size (0.08 eV without RPBE)", "signs": "agree"}, "in_rev-vdW-DF2": {"bonded": "Si to 2 Si and 1 Ti", "bonded_on_the_clean_face": "I to 1 Si; Si to 1 Si and 1 Ti", "bonds_to_the_slab_Å": {"Si2–Ti(s)": [2.56], "Si2–Si(s)": [2.76, 2.85]}, "own_bonds_Å": {"I1–Si2": 2.62, "Si2–H3": 1.5, "Si2–I4": 2.71}, "bader_charge_e": -0.57, "bader_charges_e": {"I1": -0.45, "Si2": 0.97, "H3": -0.64, "I4": -0.46}, "work_function_eV": {"the_layer_alone": 3.29, "with_it": 4.06}, "wavenumbers_cm-1": "27 40 50 57 65 94 197 230 270 653 699 2122", "to_the_nearest_spectators_Å": ["I4–H(l) 2.75", "I1–H(l) 2.76", "I1–H(l) 3.38"], "structure_Å": "I1 0.00 0.00 2.84; Si2 -1.05 -1.77 1.21; H3 -0.28 -2.94 1.74; I4 -3.06 -2.31 2.95; Ti(s) -1.43 -1.13 -1.24; Si(s) 0.59 -2.63 -0.96; Si(s) -3.15 -2.74 -0.29; H(l) -3.83 -4.86 2.27; H(l) 2.33 1.33 2.15; H(l) 3.13 -1.23 3.18"}, "run_times": ["a search for a fragment's layers with the learned potential PET-MAD (180 atoms): 5,243 s on 16 vCPUs (AMD EPYC).", "anneals by molecular dynamics, and relaxations with a learned potential, and not DFT (117 atoms): 127 s on one shared H100.", "relaxations with a learned potential, and not DFT, 2 runs (117 to 121 atoms): 1 to 2 s each on one shared H100.", "rev-vdW-DF2 relaxation of a slab in our DFT code, 10 runs (117 to 121 atoms): 136 to 647 s each on 16 vCPUs (AMD EPYC, Intel Xeon).", "rev-vdW-DF2 single point on a slab in our DFT code, with a search for lower electronic states, 4 runs (117 to 121 atoms): 78 to 422 s each on 16 vCPUs (AMD EPYC, Intel Xeon).", "a search for a fragment's poses with the learned potential PET-MAD (76 atoms): 367 s on 16 vCPUs (AMD EPYC).", "a search for a fragment's poses among spectators with the learned potential PET-MAD (121 atoms): 610 s on 16 vCPUs (AMD EPYC).", "r²SCAN+rVV10 single point on a slab in our DFT code, with a search for lower electronic states, 2 runs (117 to 121 atoms): 179 to 225 s each on 16 vCPUs (AMD EPYC).", "optB88-vdW single point on a slab in our DFT code, with a search for lower electronic states, 2 runs (117 to 121 atoms): 40 to 63 s each on 16 vCPUs (AMD EPYC).", "RPBE single point on a slab in our DFT code, with a search for lower electronic states, 2 runs (117 to 121 atoms): 38 to 45 s each on 16 vCPUs (AMD EPYC).", "rev-vdW-DF2 force constants of an adsorbate by finite differences in our DFT code (121 atoms): 489 s on 16 vCPUs (Intel Xeon)."]}